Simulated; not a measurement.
{"formula": "AuV2O6", "space_group": "Ibam", "property": "Mössbauer parameters", "of": {"nucleus": "197Au"}, "method": {"name": "r²SCAN", "program": "dft", "known_error": "Those of linear gold(I) were 11 to 38% too small, and those of square-planar gold(III) up to 1.9 mm/s off, most of all where the measured one is near zero. These runs use the DFT code's usual PAW data, as the ground state did."}, "notes": ["The hyperfine field rests on the calculated magnetic order, leaves out its orbital and dipolar parts, which can be as large, and isn't given as a value. It has hardly been tested at this nucleus, and may be several times off.", "Spin–orbit coupling is left out, which can move the gradients at and beside Au. In our tests it moved some heavy elements' by next to nothing, and Bi's in Bi₂Se₃ by over half.", "The gradients are those of the magnetic state, whose order, uneven filling of the orbitals or slight distortion can give a site a gradient or an asymmetry that the structure's symmetry forbids.", "The line was fitted to shifts from −1.47 to +2.45 mm/s, so one outside that range may be further off.", "The remaining notes are on the crystal's structure and ground state.", "With spin–orbit coupling a gap in r²SCAN+U is usually too narrow, so it needn't be nearer the real one than the gap without.", "r²SCAN+U can choose the wrong magnetic order, or give one to a crystal that really has none."], "caution": "The crystal's structure or ground state is in some doubt; see the notes after the results.", "structure": {"cell": {"a": 5.836, "b": 13.86, "c": 6.591}, "sites": [["Au", "4a", 0, 0, 0.25], ["V", "8j", 0.2412, 0.3216, 0], ["O", "8j", 0.0205, 0.7428, 0], ["O", "16k", 0.2388, 0.1107, 0.2906]], "relaxed_in": "r²SCAN+U (U = 1 eV on V)", "starting_structure": "a calculated one from the Alexandria database"}, "values": {"sites": {"Au": {"isomer_shift_mm_per_s": null, "quadrupole_splitting_mm_per_s": 1.62, "Vzz_1e21_V_per_m2": 15.2, "asymmetry": 0.16, "Vzz_axis": "along c", "contact_hyperfine_field_T": null}}}, "ground_state": {"method": "r²SCAN+U", "program": "dft", "energy_above_hull_meV_per_atom": 107, "magnetic_order": "antiferromagnetic"}, "notes_on_the_results": {"notes": ["The parameters are for atoms at rest. Velocities are for the γ ray of 77.3 keV. They are calculated without the U, on the structure and in the magnetic order that r²SCAN+U gave. The splitting has the sign of eQVzz, for the ground level's tabulated quadrupole moment Q of +547 mb (Stone, IAEA, INDC(NDS)-0833, 2021).", "At Au the isomer shift comes out as −2.15 mm/s.", "At Au the calculation gives a contact hyperfine field of size 98.6 T.", "By Löwdin's projections in the DFT code, Au's d orbitals hold 9.21 electrons, and dxy + dx²−y² − (dxz + dyz)/2 − dz² is −0.48, with z along the axis of Vzz. These counts move charge from anions to cations, so they compare only between sites with like neighbours, and to about 0.03 electron. A positive imbalance makes Vzz more positive, but uneven p orbitals, which aren't counted, often outweigh it.", "The isomer shift is against a source in Pt, from the density at the nucleus by a straight line that is fitted to the measured shifts of 12 sites. It misses those by nearly a fifth of their range, so the shift isn't given as a value.", "The remaining notes are on the crystal's structure and ground state.", "Another structure of this formula, one built by analogy with a form of CuV₂O₆, in space group P-1, lies 54 meV per atom below the crystal.", "The crystal has moments on Au, which has no U, and in our tests on such compounds the gap in r²SCAN+U was typically a third of HSE06's."]}, "run_times": {"this_property": ["r²SCAN single point with electric field gradients (18 atoms, 147 k-points, spin-polarised): 79 s on 4 vCPUs (Intel Xeon).", "r²SCAN single point (18 atoms, 32 k-points, spin-polarised): 10 s on 4 vCPUs (AMD EPYC).", "r²SCAN single point (18 atoms, 147 k-points, spin-polarised): 15 s on 16 vCPUs (AMD EPYC).", "r²SCAN single point (18 atoms, 147 k-points, spin-polarised): 39 s on 16 vCPUs (AMD EPYC).", "Together these used 20 vCPU-minutes."]}}